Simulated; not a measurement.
{"formula": "Gd2Mo4O15", "space_group": "P-1", "property": "surface energy and band edges", "of": {"face": "(1 -1 0)", "termination": "O, with Gd at 0.12 Å and O at 0.59 Å beneath it as cut"}, "method": {"name": "r²SCAN on a slab, with HSE06 for the band edges that are marked so", "program": "dft", "known_error": "Magnets with a gap are untested, and on ten faces of other crystals ionisation energies were on average 0.8 eV too low in r²SCAN and 0.4 eV off in HSE06, and up to 1.7 and 1.1 too low."}, "notes": ["The slab was started in the crystal's magnetic order, and no other was tried at the face.", "The moments are sizes, for each element's outermost atoms, however deep those lie. Each is within a sphere whose radius is about 0.4 of its atom's shortest bond, so a change in that bond at the face changes the value by that alone.", "The cut isn't flat, but goes round some atoms.", "The cut breaks 10.1 Gd–O (2.38 to 2.67 Å) and 1.7 Mo–O (2.22 Å) bonds per nm², for the two new faces together.", "The slab's atoms weren't shaken in DFT, so any distortion that orders the orbitals at the face may have been missed. In our tests with a U on six faces whose ions have a choice of orbitals, shaking lowered two surface energies, by 12 and 23%.", "The slab is bare and stoichiometric. A learned potential (PET-OMat, with Tb for Gd) chose its cut and starting positions, from which r²SCAN relaxed it, with its middle held. A reconstruction may have been missed.", "The remaining notes are on the crystal's structure and ground state.", "The gap in r²SCAN is typically 20 to 30% too narrow, by our tests.", "r²SCAN can choose the wrong magnetic order, or give one to a crystal that really has none."], "caution": "The crystal's structure or ground state is in some doubt; see the notes after the results.", "structure": {"cell": {"a": 9.344, "b": 10.924, "c": 11.472, "alpha": 104.42, "beta": 109.26, "gamma": 108.98}, "sites": [["Gd", "2i", 0.2142, 0.5561, 0.5894], ["Gd", "2i", 0.2355, 0.7239, 0.1754], ["Gd", "2i", 0.3358, 0.1598, 0.7981], ["Mo", "2i", 0.0664, 0.3687, 0.2023], ["Mo", "2i", 0.0859, 0.8115, 0.4473], ["Mo", "2i", 0.0885, 0.032, 0.1818], ["Mo", "2i", 0.2666, 0.4823, 0.9188], ["Mo", "2i", 0.4153, 0.2771, 0.5187], ["Mo", "2i", 0.4765, 0.0654, 0.1337], ["O", "1a", 0, 0, 0], ["O", "2i", 0.0301, 0.4349, 0.3419], ["O", "2i", 0.0339, 0.6594, 0.4881], ["O", "2i", 0.0529, 0.4204, 0.8865], ["O", "2i", 0.0954, 0.0049, 0.8013], ["O", "2i", 0.1034, 0.1993, 0.666], ["O", "2i", 0.1085, 0.8783, 0.1671], ["O", "2i", 0.1199, 0.7132, 0.9491], ["O", "2i", 0.1485, 0.2452, 0.2251], ["O", "2i", 0.1892, 0.9655, 0.5939], ["O", "2i", 0.2197, 0.51, 0.1984], ["O", "2i", 0.2271, 0.8078, 0.3774], ["O", "2i", 0.2453, 0.1178, 0.3807], ["O", "2i", 0.2896, 0.5169, 0.7825], ["O", "2i", 0.3259, 0.1103, 0.1653], ["O", "2i", 0.3344, 0.3545, 0.9448], ["O", "2i", 0.3324, 0.786, 0.7524], ["O", "2i", 0.3409, 0.4035, 0.5474], ["O", "2i", 0.3836, 0.6447, 0.0655], ["O", "2i", 0.4156, 0.0596, 0.9602], ["O", "2i", 0.4159, 0.6649, 0.5213], ["O", "2i", 0.4535, 0.9268, 0.198], ["O", "2i", 0.4739, 0.2353, 0.6619]], "relaxed_in": "r²SCAN", "starting_structure": "a measured one from the Crystallography Open Database", "slab": {"atoms": 189, "thickness_A": 24.3, "surface_cell": {"a": 11.47, "b": 11.78, "gamma": 118.8}}}, "values": {"surface_energy_J_per_m2": 0.42, "ionisation_energy_eV": 7.0, "electron_affinity_eV": 4.2, "ionisation_energy_hse06_eV": 7.72, "electron_affinity_hse06_eV": 3.91, "gap_at_face_eV": 2.8, "tensile_surface_stress_averaged_over_directions_N_per_m": 0.5, "outer_atoms_move_out_from_slab_middle_A": {"O": -0.1}, "moment_within_spheres_of_topmost_atoms_μB": {"Gd": 6.8}, "their_moment_within_spheres_in_the_crystal_μB": {"Gd": 6.87}}, "ground_state": {"method": "r²SCAN", "program": "dft", "energy_above_hull_meV_per_atom": 0, "magnetic_order": "antiferromagnetic", "kind_of_order_is_decided_in_this_method": false}, "notes_on_the_results": {"notes": ["The remaining notes are on the crystal's structure and ground state.", "The magnetic order is undecided, since the lowest states are too close to rank with confidence."]}, "run_times": {"this_property": ["The learned potential PET-OMat, first guess at the structure, which DFT may not use (63 atoms): 17 s on 4 vCPUs (AMD EPYC).", "The learned potential PET-OMat, screening and relaxations of candidate slabs, 6 runs: from 9 s (at most 96 atoms) to 23 min (at most 200 atoms, 16 faces) on 16 vCPUs, summing to 37 min.", "r²SCAN relaxation in a fixed cell (126 atoms, 4 k-points, spin-polarised, cell with vacuum, 11 steps): 14 s on one H100 GPU.", "r²SCAN relaxation in a fixed cell, 5 runs (4 k-points, spin-polarised, cell with vacuum): from 5.1 min (126 atoms, 8 steps) to 15 min (189 atoms, 13 steps) on 16 vCPUs (AMD EPYC), summing to 50 min.", "r²SCAN single point, 11 runs (spin-polarised): from 81 s (63 atoms, 18 k-points) to 11 min (189 atoms, 6 k-points, cell with vacuum) on 16 vCPUs, summing to 47 min.", "r²SCAN single point (63 atoms, 12 k-points, spin-polarised): 1.8 min on 4 vCPUs (Intel Xeon 6975P-C).", "r²SCAN single point with band energies, 4 runs (spin-polarised): from 34 s (63 atoms, 8 k-points, bands at 1 k-point) to 15 min (189 atoms, 6 k-points, bands at 14 k-points, cell with vacuum) on 16 vCPUs (AMD EPYC), summing to 43 min.", "HSE06 single point with band energies (63 atoms, 4 k-points, bands at 3 k-points, spin-polarised): 2.4 min on 32 vCPUs (AMD EPYC).", "HSE06 single point (126 atoms, 4 k-points, spin-polarised, cell with vacuum): 7.3 h on 32 vCPUs (Intel Xeon).", "Together these used 281 vCPU-hours and 14 s of an H100.", "These runs were for 3 cuts of its faces together."]}}